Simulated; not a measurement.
{"formula": "Ba2Mg2B2TeO10", "space_group": "Cmce", "property": "dielectric response", "method": {"name": "r²SCAN perturbation theory, at 0 K", "program": "dft", "known_error": "In our tests against measurements, in r²SCAN, electronic permittivities of main-group and closed-shell compounds were typically 4% too high (65 crystals), and static ones under 20 were 4% off (85, mostly measured at room temperature)."}, "notes": ["The indices and the reflectance, at normal incidence, hold well below the gap and above the vibrations, and the polarisability is by Clausius and Mossotti's relation. A single permittivity is a mean over directions, and the single index and the reflectance follow from the mean electronic permittivity. The principal indices are listed lowest first, and the birefringence is their spread.", "Tensors have x along a and y in the plane of a and b, and a Born tensor is that of the atom at its site's listed position, with a row for each direction of the field. An element's sites are numbered in the structure's order.", "The listed frequencies are harmonic, at Γ and transverse, with each degenerate set given once. Stability away from Γ wasn't calculated.", "The values leave out spin–orbit coupling.", "The remaining notes are on the crystal's structure and ground state.", "The gap in r²SCAN is typically 20 to 30% too narrow, by our tests."], "values": {"static_permittivity": 10.8, "electronic_permittivity": 3.24, "ionic_permittivity": 7.57, "refractive_index": 1.8, "principal_refractive_indices": [1.771, 1.813, 1.819], "birefringence": 0.048, "reflectance_below_the_gap": 0.082, "electronic_polarisability_Å3_per_formula_unit": 21.3, "static_permittivity_tensor": [[9.9, 0, 0], [0, 12.3, 0], [0, 0, 10.3]], "electronic_permittivity_tensor": [[3.14, 0, 0], [0, 3.29, 0], [0, 0, 3.31]], "born_charges_e": [{"site": "Ba", "mean": 2.69, "tensor": [[2.61, 0, 0], [0, 2.74, 0.02], [0, 0.05, 2.72]]}, {"site": "Mg", "mean": 2.28, "tensor": [[2.09, 0, -0.33], [0, 2.3, 0], [-0.06, 0, 2.44]]}, {"site": "B", "mean": 2.06, "tensor": [[0.67, 0, 0], [0, 2.4, 0.5], [0, -0.1, 3.12]]}, {"site": "Te", "mean": 4.56, "tensor": [[4.65, 0, 0], [0, 4.63, 0.05], [0, 0.64, 4.4]]}, {"site": "O1", "mean": -1.78, "tensor": [[-1.25, 0, 0], [0, -2.03, 0.13], [0, 0.35, -2.07]]}, {"site": "O2", "mean": -1.93, "tensor": [[-1.24, 0, 0], [0, -1.75, -0.53], [0, -0.26, -2.81]]}, {"site": "O3", "mean": -1.86, "tensor": [[-1.27, 0, 0], [0, -2.39, 0.42], [0, 0.4, -1.93]]}, {"site": "O4", "mean": -1.87, "tensor": [[-1.97, -0.16, 0.13], [-0.18, -1.8, 0.15], [0.08, 0.02, -1.83]]}], "infrared_active_frequencies_cm-1": [70, 101, 110, 135, 142, 142, 146, 154, 189, 196, 221, 231, 238, 283, 300, 305, 321, 328, 335, 347, 355, 372, 404, 407, 412, 440, 466, 631, 631, 639, 640, 652, 659, 689, 728, 943, 961, 1193, 1244, 1343, 1350], "permittivity_that_each_adds": [0.04, 1.59, 0.96, 0.35, 0.0, 0.27, 0.26, 0.02, 0.01, 0.23, 0.0, 0.03, 0.58, 0.52, 0.02, 0.0, 0.23, 0.18, 0.38, 0.02, 0.27, 0.14, 0.56, 0.07, 0.21, 0.07, 0.04, 0.0, 0.0, 0.04, 0.02, 0.11, 0.04, 0.01, 0.05, 0.01, 0.0, 0.16, 0.0, 0.0, 0.08], "other_optical_frequencies_cm-1": [52, 65, 67, 102, 103, 105, 105, 114, 115, 129, 132, 147, 201, 212, 215, 220, 225, 234, 261, 269, 273, 283, 296, 304, 312, 335, 340, 348, 348, 351, 352, 377, 382, 388, 402, 403, 406, 419, 455, 465, 595, 603, 627, 634, 638, 641, 656, 672, 672, 728, 765, 765, 945, 959, 1229, 1275, 1345, 1350], "highest_polar_longitudinal_frequency_cm-1": 1405}, "structure": {"cell": {"a": 6.184, "b": 10.406, "c": 12.959}, "sites": [["Ba", "8f", 0, 0.1628, 0.435], ["Mg", "8e", 0.25, 0.4138, 0.25], ["B", "8f", 0, 0.1611, 0.1976], ["Te", "4a", 0, 0, 0], ["O", "8f", 0, 0.0495, 0.2525], ["O", "8f", 0, 0.1582, 0.0891], ["O", "8f", 0, 0.2209, 0.7427], ["O", "16g", 0.2203, 0.079, 0.9185]], "relaxed_in": "r²SCAN", "starting_structure": "a calculated one from the Open Quantum Materials Database"}, "ground_state": {"method": "r²SCAN", "program": "dft", "energy_above_hull_meV_per_atom": 0, "magnetic_order": "none"}, "notes_on_the_results": {"notes": ["Of the 7.57 that the ions add to the mean permittivity, 1.59 comes from the vibration at 101 cm⁻¹ (kinetic energy 63% Ba, 20% O and 13% Te) and 0.96 from that at 110 cm⁻¹ (50% Ba, 27% O and 15% Mg). The polar vibrations' mean frequency, weighted by what each adds and taken over inverse squares, is 153 cm⁻¹.", "The lowest optical vibration's kinetic energy is 67% Ba, 19% Te and 13% O, and the highest one's 75% B and 25% O.", "The structure's symmetry forbids piezoelectricity."]}, "run_times": {"this_property": ["r²SCAN DFPT Γ-point phonons, permittivity and Born charges with their ground state (34 atoms, 24 k-points, further k-points of its own for the field's response): 1.9 min on 16 vCPUs (AMD EPYC)."]}}